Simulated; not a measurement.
{"formula": "ZnBeTe2", "space_group": "Pmc2_1", "property": "band gap under pressure", "method": {"name": "r²SCAN+rVV10, from cells of slightly less and more volume with the shape and atoms relaxed, at 0 K", "program": "dft", "known_error": "In our tests of r²SCAN on nine mostly stiff crystals without moments, the gap's dE/d ln V was on average 1.0 eV from the measured one and its dE/dP 7 meV per GPa, though a soft crystal's error per GPa can be many times that."}, "notes": ["The slopes leave out spin–orbit coupling, which can change them.", "The remaining notes are on the crystal's structure and ground state.", "The gap in r²SCAN+rVV10 is typically 20 to 30% too narrow, by our tests.", "With spin–orbit coupling a gap in r²SCAN+rVV10 is usually too narrow, so it needn't be nearer the real one than the gap without."], "caution": "Some of these results are doubtful; see the notes after them.", "values": {"gap_slope_with_pressure_meV_per_GPa": -32.3, "gap_slope_with_log_volume_eV": 1.81, "least_direct_gap_slope_with_log_volume_eV": null, "hydrostatic_bulk_modulus_GPa": 56.0}, "structure": {"cell": {"a": 4.118, "b": 7.172, "c": 6.815}, "sites": [["Zn", "2a", 0, 0.1702, 0], ["Be", "2b", 0.5, 0.3381, 0.4963], ["Te", "2a", 0, 0.1796, 0.385], ["Te", "2b", 0.5, 0.3486, 0.8568]], "relaxed_in": "r²SCAN+rVV10", "starting_structure": "a calculated one from the Alexandria database"}, "ground_state": {"method": "r²SCAN+rVV10", "program": "dft", "energy_above_hull_meV_per_atom": 18, "band_gap_eV": 1.97, "band_gap_with_spin_orbit_eV": 1.73, "magnetic_order": "none"}, "notes_on_the_results": {"notes": ["With 2% less and more volume (steps of 0.02 in ln V), and the shape and atoms relaxed, the pressure changes by +1.17 and −1.07 GPa, which is a bulk modulus of 56.0 GPa. Each 1% of volume changes a by 0.36%, b by 0.33% and c by 0.31%.", "The r²SCAN+rVV10 gap changes by −38 meV when squeezed and by +35 meV when stretched, so dE/d ln V is 1.81 eV and dE/dP is −32.3 meV per GPa.", "The least direct gap changes by −17 meV when squeezed and by −8 meV when stretched. Those make no single slope. The squeezed side alone gives a dE/d ln V of 0.85 eV and the stretched side −0.40, and neither counts as a result."]}, "run_times": {"this_property": ["r²SCAN+rVV10 relaxation in a fixed cell, 6 runs (8 atoms, 180 k-points): from 9 s to 13 s (both of those: 3 steps) on 16 vCPUs (AMD EPYC), summing to 67 s.", "r²SCAN+rVV10 single point with band energies, 3 runs (8 atoms, 54 k-points, bands at 54 k-points): 14 to 16 s each on 4 vCPUs (AMD EPYC), summing to 45 s.", "Together these used 21 vCPU-minutes."]}}